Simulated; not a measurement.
{"series": "Ions by the loss of Me from SiMe₃₋ₙ(NH2)ₙ, in the gas", "what_changes": "the number of Me ligands that NH2 replaces, n", "about": "These values are gathered from the members' own records, and the series may have further members that aren't given here. A pair of members is compared in the methods that have both. The methods disagree on it if two put it in opposite orders, each by more than any stated margin, and it's otherwise too close to tell if one is within that margin. Signs are counted likewise. A percentage is null where the mean size is within the margin. Agreement between methods doesn't show that they're right.", "quantities": [{"quantity": "the threshold at 0 K of dissociative attachment, with the electron on what is lost, in eV", "methods_and_checks": ["A threshold is the least energy that an electron has to bring for the parts at rest, with no barrier or resonance calculated, and a negative one means that the step gives out energy. Single points in PySCF, in a triple-zeta basis with diffuse functions (quadruple zeta for CCSD(T)), on ωB97X-D3(BJ) structures, with a shared spin–orbit shift and, unless the value is vertical, zero-point energy. A member may never have been made. Each ion has the lowest form that any start reached. Other isomers weren't searched for, and may lie lower. Thresholds of attachment aren't checked against measurements."], "members": [{"member": "e⁻ + SiMe3 → SiMe2 + CH3⁻", "ωB97M-V": 2.52, "PBE0-D3(BJ)": 2.91, "r²SCAN-D4": 2.93, "B2GP-PLYP-D3(BJ)": 2.73, "CCSD(T)": 2.59}, {"member": "e⁻ + SiMe2(NH2) → SiMe(NH2) + CH3⁻", "ωB97M-V": 1.91, "PBE0-D3(BJ)": 2.28, "r²SCAN-D4": 2.3, "B2GP-PLYP-D3(BJ)": 2.12, "CCSD(T)": 1.98}, {"member": "e⁻ + SiMe(NH2)2 → Si(NH2)2 + CH3⁻", "ωB97M-V": 1.47, "PBE0-D3(BJ)": 1.84, "r²SCAN-D4": 1.84, "B2GP-PLYP-D3(BJ)": 1.67, "CCSD(T)": 1.54}], "agreement": {"margin": 0.05, "all methods": {"on_each_member's_sign": {"agree": 3, "disagree": 0}, "on_each_pair's_order": {"agree": 3, "disagree": 0}}, "PBE0-D3(BJ) against ωB97M-V": {"on_each_member's_sign": {"agree": 3, "disagree": 0}, "on_each_pair's_order": {"agree": 3, "disagree": 0}, "mean_difference": 0.377, "mean_absolute_difference_as_percent_of_the_mean_size": 19.2, "mean_absolute_difference_in_changes_between_members_as_percent_of_their_mean_size": 1.9}, "r²SCAN-D4 against ωB97M-V": {"on_each_member's_sign": {"agree": 3, "disagree": 0}, "on_each_pair's_order": {"agree": 3, "disagree": 0}, "mean_difference": 0.39, "mean_absolute_difference_as_percent_of_the_mean_size": 19.8, "mean_absolute_difference_in_changes_between_members_as_percent_of_their_mean_size": 3.8}, "B2GP-PLYP-D3(BJ) against ωB97M-V": {"on_each_member's_sign": {"agree": 3, "disagree": 0}, "on_each_pair's_order": {"agree": 3, "disagree": 0}, "mean_difference": 0.207, "mean_absolute_difference_as_percent_of_the_mean_size": 10.5, "mean_absolute_difference_in_changes_between_members_as_percent_of_their_mean_size": 1.0}, "CCSD(T) against ωB97M-V": {"on_each_member's_sign": {"agree": 3, "disagree": 0}, "on_each_pair's_order": {"agree": 3, "disagree": 0}, "mean_difference": 0.07, "mean_absolute_difference_as_percent_of_the_mean_size": 3.6, "mean_absolute_difference_in_changes_between_members_as_percent_of_their_mean_size": 0.0}}}, {"quantity": "the threshold at 0 K of dissociative ionisation, in eV", "methods_and_checks": ["A threshold is the least energy that an electron has to bring for the parts at rest, with no barrier or resonance calculated, and a negative one means that the step gives out energy. Single points in PySCF, in a triple-zeta basis with diffuse functions (quadruple zeta for CCSD(T)), on ωB97X-D3(BJ) structures, with a shared spin–orbit shift and, unless the value is vertical, zero-point energy. A member may never have been made. Each ion has the lowest form that any start reached. Other isomers weren't searched for, and may lie lower. The check that follows covers only the members that are marked as within it. On 16 measured thresholds of dissociative ionisation (of halomethanes, three hydrides and three carbonyls), ωB97M-V is off by a mean of 0.25 eV (2.1%), which passes the limit of 3% that was set beforehand, as do its trends."], "members": [{"member": "e⁻ + SiMe3 → SiMe2⁺ + CH3 + 2 e⁻", "ωB97M-V": 10.32, "PBE0-D3(BJ)": 10.4, "r²SCAN-D4": 10.28, "B2GP-PLYP-D3(BJ)": 10.32, "CCSD(T)": 10.49}, {"member": "e⁻ + SiMe2(NH2) → SiMe(NH2)⁺ + CH3 + 2 e⁻", "ωB97M-V": 9.9, "PBE0-D3(BJ)": 9.96, "r²SCAN-D4": 9.82, "B2GP-PLYP-D3(BJ)": 9.87, "CCSD(T)": 10.0}, {"member": "e⁻ + SiMe(NH2)2 → Si(NH2)2⁺ + CH3 + 2 e⁻", "ωB97M-V": 9.8, "PBE0-D3(BJ)": 9.85, "r²SCAN-D4": 9.68, "B2GP-PLYP-D3(BJ)": 9.75, "CCSD(T)": 9.87}], "agreement": {"margin": 0.05, "all methods": {"on_each_member's_sign": {"agree": 3, "disagree": 0}, "on_each_pair's_order": {"agree": 3, "disagree": 0}}, "PBE0-D3(BJ) against ωB97M-V": {"on_each_member's_sign": {"agree": 3, "disagree": 0}, "on_each_pair's_order": {"agree": 3, "disagree": 0}, "mean_difference": 0.0633, "mean_absolute_difference_as_percent_of_the_mean_size": 0.6, "mean_absolute_difference_in_changes_between_members_as_percent_of_their_mean_size": 5.8}, "r²SCAN-D4 against ωB97M-V": {"on_each_member's_sign": {"agree": 3, "disagree": 0}, "on_each_pair's_order": {"agree": 3, "disagree": 0}, "mean_difference": -0.08, "mean_absolute_difference_as_percent_of_the_mean_size": 0.8, "mean_absolute_difference_in_changes_between_members_as_percent_of_their_mean_size": 15.4}, "B2GP-PLYP-D3(BJ) against ωB97M-V": {"on_each_member's_sign": {"agree": 3, "disagree": 0}, "on_each_pair's_order": {"agree": 3, "disagree": 0}, "mean_difference": -0.0267, "mean_absolute_difference_as_percent_of_the_mean_size": 0.3, "mean_absolute_difference_in_changes_between_members_as_percent_of_their_mean_size": 9.6}, "CCSD(T) against ωB97M-V": {"on_each_member's_sign": {"agree": 3, "disagree": 0}, "on_each_pair's_order": {"agree": 3, "disagree": 0}, "mean_difference": 0.113, "mean_absolute_difference_as_percent_of_the_mean_size": 1.1, "mean_absolute_difference_in_changes_between_members_as_percent_of_their_mean_size": 19.2}}}]}